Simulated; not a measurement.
{"formula": "Sc8MnAl2", "space_group": "Immm", "property": "magnetocrystalline anisotropy and orbital moments", "method": {"name": "r²SCAN with spin–orbit coupling, in the projected form, by second variation, summed by tetrahedra", "program": "dft", "known_error": "On 20 ferromagnetic metals in our tests, given their measured structures and orders, it had the measured easy direction for 16 and the anisotropy constant within a factor of two for 10, but another order can reverse its sign. r²SCAN has no unique form for spins that can tilt. On 60 random magnets with small cells, in the DFT code but with smearing, older PAW data and coarser k-meshes, the spin–orbit part in its multicollinear form, which we trust less, differed from the projected form's by a median of 21%, and had the other sign for 6. In the projected form, second variation came within 10% of self-consistent runs for 56 of the 58 of those that had both."}, "notes": ["The anisotropy is for 0 K, and includes the dipolar energy. We haven't tested the orbital moments against measurements.", "An element's sites are numbered as they come in the structure.", "The remaining notes are on the crystal's structure and ground state.", "r²SCAN can give a metal moments that are too large, or that the real one lacks, and can choose the wrong order."], "caution": "The crystal's structure or ground state is in some doubt; see the notes after the results.", "values": {"anisotropy_constant_MJ_per_m3": 0.032, "anisotropy_energy_meV_per_magnetic_atom": 0.048, "easy_axis": "c", "hard_axis": "b", "direction_is_clear_of_the_k_point_error": true, "spin_magnetisation_T": 0.09, "orbital_moments_μB": {"spins along c": {"Sc1": -0.002, "Sc2": -0.004, "Sc3": -0.003, "Mn": 0.015}, "spins along a": {"Sc1": -0.004, "Sc2": -0.004, "Sc3": -0.001, "Mn": 0.011}}}, "structure": {"cell": {"a": 4.979, "b": 6.625, "c": 14.513}, "sites": [["Sc", "4g", 0, 0.2613, 0], ["Sc", "4i", 0, 0, 0.1845], ["Sc", "8l", 0, 0.2287, 0.3691], ["Mn", "2b", 0, 0.5, 0.5], ["Al", "4j", 0.5, 0, 0.313]], "relaxed_in": "r²SCAN", "starting_structure": "a calculated one from the Alexandria database"}, "ground_state": {"method": "r²SCAN", "program": "dft", "energy_above_hull_meV_per_atom": 79, "magnetic_order": "ferrimagnetic", "kind_of_order_is_decided_in_this_method": false}, "notes_on_the_results": {"notes": ["Spin–orbit coupling is added to the collinear state by second variation. In r²SCAN the spin moments within atomic spheres are Sc1 0.44, Sc2 0.52, Sc3 0.31, Mn −3.15, Al −0.07 μB. The magnetic atoms are taken to be those of Mn.", "The easiest direction is c. Spins along a cost 0.048 meV per magnetic atom more, and along b, the hardest, 0.078. The barrier between the first two is K = 0.0320 MJ/m³, to within about 0.0006 from the k-points and how they are summed.", "In meV per magnetic atom, the energy along a less that along c is made of +0.052 from spin–orbit coupling in second variation with smearing, +0.000 from removing the smearing and −0.005 from the dipolar fields between the atoms (without a sample's shape). Half the change in each element's spin–orbit energy is Sc −0.002, Mn +0.053, Al +0.001. That splits what two elements cause together equally between them, and would add up to the first part if second order were exact.", "Orbital moments are means over a site's atoms, projected on orthogonalised (Löwdin) atomic orbitals, in second variation, and positive where parallel to the atom's spin.", "The anisotropy field 2|K|/M would be 0.85 T and the hardness 2.13, but no field, magnetic hardness or energy product is given as a value where μ₀M is under 0.2 T.", "The dipolar part is summed over the spin density of the run without spin–orbit coupling. It leaves out each atom's field on itself, taking an atom to be all the points that lie nearest to it. With touching spheres as the atoms, it would be −0.006 meV per magnetic atom, in place of −0.005.", "In its projected form, r²SCAN sees the spin density only along the direction that is being tested, so a tilt of the spins away from that direction has no exchange field.", "The finest k-mesh has 1,944 points. The directions' energies are summed on it by tetrahedra, which have no smearing but converge more slowly with the k-mesh. The density, the spin and orbital moments and the elements' shares have a Gaussian smearing of 0.1 eV. The PAW data and the cutoff, of 528 eV, are the defaults of the DFT code.", "The remaining notes are on the crystal's structure and ground state.", "The magnetic order is undecided, since the lowest states are too close to rank with confidence."]}, "run_times": {"this_property": ["r²SCAN single point (11 atoms, 243 k-points, spin-polarised): 59 s on 4 vCPUs (Intel Xeon).", "NumPy and SciPy, dipolar sum over the spin density: 10 s on 4 vCPUs (Intel Xeon).", "r²SCAN single point with force-theorem magnetic anisotropy, continued from the converged state (11 atoms, 243 k-points, 1,944-point k-mesh for the non-self-consistent bands, spin-polarised): 5.9 min on 4 vCPUs (Intel Xeon).", "Together these used 28 vCPU-minutes."]}}